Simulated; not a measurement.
{"formula": "LiCoPO4", "space_group": "C2/c", "property": "effective masses", "method": {"name": "r²SCAN+U without spin–orbit coupling or phonons, as the bare bands' conductivity masses, averaged over each edge's carriers at 300 K", "program": "The DFT code and BoltzTraP2 26.3.1"}, "notes": ["A carrier's mass is the harmonic mean over directions.", "The distance to the next band is the least at one k-point, among the states within 0.1 eV of the edge.", "The moments are held in their order, which a real crystal may have lost at 300 K. Another order, even of nearly the same energy, can halve or double a heavy mass.", "Values are capped at 50 mₑ. A heavier mass is only rough, and the interpolation's noise can make it far too light.", "These masses can depend strongly on the U, and with the same U two codes differed by a quarter in one of our tests. Real carriers in such a crystal may hop as small polarons, which are left out.", "The remaining notes are on the crystal's structure and ground state.", "In our tests on oxides, the gap in r²SCAN with a U missed measured ones by 0.5 eV on average, and was about as often too wide as too narrow.", "r²SCAN+U can choose the wrong magnetic order, or give one to a crystal that really has none.", "With a U, an order of the d orbitals can distort a crystal far more than it really does."], "caution": "Some of these results are doubtful; see the notes after them.", "values": {"electron_mass_mₑ": 45, "electron_masses_by_direction_mₑ": {"at 3° from the normal to the ab plane": 17, "at 3° from a": "over 50", "along b": "over 50"}, "electron_density_of_states_mass_mₑ": 21, "effective_density_of_conduction_states_at_300_K_per_cm3": 2.4e+21, "distance_to_the_next_conduction_band_of_its_spin_eV": 0.0, "hole_mass_mₑ": 4.2, "hole_masses_by_direction_mₑ": {"at 4° from c": 2.8, "along b": 3.3, "at 4° from the normal to the bc plane": 20}, "hole_density_of_states_mass_mₑ": 5.2, "effective_density_of_valence_states_at_300_K_per_cm3": 2.9e+20, "distance_to_the_next_valence_band_of_its_spin_eV": 0.18}, "structure": {"cell": {"a": 5.447, "b": 8.168, "c": 6.18, "beta": 90.32}, "sites": [["Li", "4e", 0, 0.3293, 0.25], ["Co", "4a", 0, 0, 0], ["P", "4e", 0, 0.6483, 0.25], ["O", "8f", 0, 0.2469, 0.5459], ["O", "8f", 0.228, 0.4681, 0.7507]], "relaxed_in": "r²SCAN+U (U = 2.3 eV on Co)", "starting_structure": "a calculated one from the Materials Cloud three-dimensional crystals database, as copied in the data set Massive Atomic Diversity"}, "ground_state": {"method": "r²SCAN+U", "program": "dft", "energy_above_hull_meV_per_atom": 0, "magnetic_order": "antiferromagnetic"}, "notes_on_the_results": {"notes": ["Electrons: 17.4 mₑ at 3° from the normal to the ab plane, 130 at 3° from a and 1100 along b, with a harmonic mean of 45.3. Their density-of-states mass, with all bands and valleys, is 20.8 mₑ. At the edge's own wavevector, the next band of its spin lies 0.18 eV higher. Among the states within 0.1 eV of the edge, that vertical distance falls to zero.", "The magnetic cell is twice as large as the crystal's primitive cell. That folds the bands, so the next band can be the same one, brought from another wavevector.", "The remaining notes are on the crystal's structure and ground state.", "The crystal's structure is within 0.1 Å of space group Cmcm.", "The crystal's relaxation began in space group Cmcm with 14 atoms in the primitive cell, and didn't keep that symmetry."], "on_the_method": {"known_error": "We have no test on magnets or on bands as narrow as its electrons' and holes', whose masses depend strongly on the functional and the U, and whose real carriers often hop as small polarons."}}, "run_times": {"this_property": ["r²SCAN+U single point with band energies, 5 runs (28 atoms, 144 k-points, spin-polarised): from 17 s (bands at 17 k-points) to 59 s (bands at 320 k-points) on 16 vCPUs (AMD EPYC), summing to 3.4 min.", "BoltzTraP2, band interpolation and Boltzmann transport (28 atoms, 12 bands, 341 irreducible k-points): 8 s on 4 vCPUs (AMD EPYC).", "Together these used 54 vCPU-minutes."]}}